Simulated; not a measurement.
{"formula": "MnS2", "space_group": "C2/m", "property": "electric field gradients and quadrupole couplings", "method": {"name": "r²SCAN+rVV10", "program": "dft", "known_error": "In our tests on 74 crystals, none a known magnet or with a U, 83 quadrupole couplings lay typically 10% from the measured ones, but small ones can be far off, and in four salts with nearly degenerate d orbitals Fe's Mössbauer splittings were mostly 1.6 to 3 times too large."}, "notes": ["The gradients are for atoms at rest. Vzz is the tensor's principal value of largest size. A coupling is the size of eQVzz/h, for the isotope's tabulated quadrupole moment Q (Stone, IAEA, INDC(NDS)-0833, 2021). A site's number counts its element's sites in the structure's order.", "The gradients are those of the magnetic state, whose order, uneven filling of the orbitals or slight distortion can give a site a gradient or an asymmetry that the structure's symmetry forbids. Where it makes a site's atoms differ, the largest is given. An NQR line leaves out the hyperfine field of that order, which would split it.", "The remaining notes are on the crystal's structure and ground state.", "Without a U, the gap in r²SCAN+rVV10 of a compound with moments on an open d shell can be several times too narrow.", "r²SCAN+rVV10 can choose the wrong magnetic order, or give one to a crystal that really has none."], "caution": "Some of these results are doubtful; see the notes after them.", "structure": {"cell": {"a": 11.712, "b": 3.341, "c": 5.745, "beta": 99.41}, "sites": [["Mn", "4i", 0.2505, 0, 0.246], ["S", "4i", 0.1334, 0, 0.8766], ["S", "4i", 0.3624, 0, 0.6218]], "relaxed_in": "r²SCAN+rVV10", "starting_structure": "a calculated one from the Materials Project"}, "values": {"sites": {"Mn": {"Vzz_1e21_V_per_m2": -0.55, "asymmetry": 0.98, "isotope": "55Mn", "quadrupole_coupling_size_MHz": 4.35, "highest_NQR_line_MHz": 1.16}, "S1": {"Vzz_1e21_V_per_m2": -2.54, "asymmetry": 0.02, "isotope": "33S", "quadrupole_coupling_size_MHz": 4.27, "highest_NQR_line_MHz": 2.13}, "S2": {"Vzz_1e21_V_per_m2": -2.66, "asymmetry": 0.06, "isotope": "33S", "quadrupole_coupling_size_MHz": 4.46, "highest_NQR_line_MHz": 2.23}}}, "ground_state": {"method": "r²SCAN+rVV10", "program": "dft", "energy_above_hull_meV_per_atom": 0, "magnetic_order": "antiferromagnetic"}, "notes_on_the_results": {"notes": ["By Löwdin's projections, Mn's d orbitals hold 5.42 electrons, and dxy + dx²−y² − (dxz + dyz)/2 − dz² is 0.00, with z along the axis of Vzz. These counts move charge from anions to cations, so they compare only between sites with like neighbours, and to about 0.03 electron. A positive imbalance makes Vzz more positive, but uneven p orbitals, which aren't counted, often outweigh it.", "Where the asymmetry is near 1, Vzz's sign and axis say little.", "The remaining notes are on the crystal's structure and ground state.", "The crystal's structure is within 0.1 Å of space group R-3m.", "The crystal's relaxation began in space group R-3m with 3 atoms in the primitive cell, and didn't keep that symmetry."]}, "run_times": {"this_property": ["r²SCAN+rVV10 single point with electric field gradients (12 atoms, 256 k-points, spin-polarised): 22 s on 16 vCPUs (AMD EPYC).", "r²SCAN+rVV10 single point (12 atoms, 256 k-points, spin-polarised): 26 s on 16 vCPUs (AMD EPYC).", "Together these used 13 vCPU-minutes."]}}